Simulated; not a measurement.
{"formula": "ZrO2", "space_group": "P4_2/nmc", "property": "the electronic and static permittivities, Born charges and optical vibrations at Γ", "method": {"name": "the dielectric response, starting from the crystal as relaxed in r²SCAN", "program": "our DFT code", "run_in": "r²SCAN", "as_run": ["Our DFT code calculated the response to a field and the vibrations at Γ by perturbation theory in r²SCAN, for the relaxed crystal."], "by_quantity": ["birefringence: r²SCAN, of the electrons alone, at long wavelengths; in size", "refractive index: r²SCAN, of the electrons alone, at long wavelengths"], "in_general": "Perturbation theory gives the electronic permittivity and, except in most magnets, the Born charges. Where it can't take the ground state's functional, another stands in. Harmonic vibrations give the ions' part. Against measurements, r²SCAN's electronic permittivity was typically 5% off (HSE06's 2%), at worst 31% high or 66% low, and the top frequency 3%. Across 120 crystals, r²SCAN's static permittivity was typically 4% off below 20, and 21% above. Our DFT code gives the electrons' response and force constants. A repeat uses VASP. Our own scripts take slopes where runs give only forces or Berry phases, impose symmetry and sum rules, find the modes, and apply Gonze and Lee's formulas."}, "notes": ["Our DFT code calculated the response to a field and the vibrations at Γ by perturbation theory in r²SCAN, for the relaxed crystal."], "values": {"electronic_permittivity": 5.07, "static_permittivity": 55.9, "refractive_index": 2.253, "birefringence": 0.132, "lowest_optical_vibration_at_Γ_in_cm⁻¹": 102, "highest_vibration_at_Γ_without_the_longitudinal_shift_in_cm⁻¹": 647, "highest_vibration_at_Γ_with_the_longitudinal_shift_in_cm⁻¹": 745}, "structure": {"origin_choice": 2, "cell": {"a": 3.601, "c": 5.228}, "sites": [["Zr", "2a", 0.75, 0.25, 0.75], ["O", "4d", 0.25, 0.25, 0.0532]], "relaxed_in": "r²SCAN", "starting_structure": "a calculated one from the Materials Project"}, "notes_on_the_results": {"notes": ["Electronic permittivity ε∞, with the ions held: 5.27 in the plane of a and b and 4.68 along c, with a mean of 5.07. Well below the gap and above the vibrations, the mean gives a refractive index of 2.253, and the birefringence is 0.132, with the lower index for a field along c.", "Born charges in e, as means over directions: Zr +5.44, O −2.72 (principal values −3.67, −2.44 and −2.06).", "Static permittivity, with the ions free and the cell held: 74.8 in the plane of a and b and 17.9 along c, with a mean of 55.9. Of the 50.8 that the ions add to the mean, 41.2 comes from the vibration at 102 cm⁻¹ (kinetic energy 86% O and 14% Zr), 5.12 from that at 439 cm⁻¹ (88% O and 12% Zr) and 4.41 from that at 332 cm⁻¹ (74% O and 26% Zr). The polar vibrations' mean frequency, weighted by what each adds and taken over inverse squares, is 112 cm⁻¹.", "Optical vibrations at Γ, without the longitudinal shift, in cm⁻¹: 102* (×2), 136 (×2), 300, 301, 332*, 439* (×2), 440 (×2), 598, 643 (×2), 647. Those marked * are infrared-active. The lowest one's kinetic energy is 86% O and 14% Zr, and the highest one's 100% O. With the field that a long polar wave brings, the highest frequency in any direction is 745 cm⁻¹, and that vibration's kinetic energy is 78% O and 22% Zr."]}, "run_times": {"this_calculation": ["Our DFT code, r²SCAN DFPT Γ-point phonons, permittivity and Born charges with their ground state (6 atoms, 150 k-points, 600-point k-mesh for the field's response in a reduced basis, 1,960-point k-mesh for the sum of the electric susceptibility): 2.9 min on 4 vCPUs (AMD EPYC)."]}}